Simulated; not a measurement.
{"formula": "NiRu4Ir", "space_group": "Amm2", "property": "Mössbauer parameters", "of": {"nucleus": "193Ir"}, "method": {"name": "r²SCAN", "program": "dft", "known_error": "These runs use's own PAW data, which differ from the ground state's."}, "notes": ["Spin–orbit coupling is left out, which can move the gradients at and beside Ir. In our tests it moved some heavy elements' by next to nothing, and Bi's in Bi₂Se₃ by over half."], "values": {"sites": {"Ir": {"isomer_shift_mm_per_s": 1.07, "quadrupole_splitting_mm_per_s": 0.22, "Vzz_1e21_V_per_m2": 1.43, "asymmetry": 0.09, "Vzz_axis": "along a"}}}, "structure": {"cell": {"a": 4.234, "b": 2.699, "c": 13.854}, "sites": [["Ni", "2a", 0, 0, 0], ["Ru", "2a", 0, 0, 0.3347], ["Ru", "2a", 0, 0, 0.6651], ["Ru", "2b", 0.5, 0, 0.1064], ["Ru", "2b", 0.5, 0, 0.4483], ["Ir", "2b", 0.5, 0, 0.7784]], "relaxed_in": "r²SCAN", "starting_structure": "a calculated one from the Alexandria database"}, "ground_state": {"method": "r²SCAN", "program": "dft", "energy_above_hull_meV_per_atom": 68, "magnetic_order": "none"}, "notes_on_the_results": {"notes": ["The parameters are for atoms at rest. Velocities are for the γ ray of 73 keV. The splitting has the sign of eQVzz, for the ground level's tabulated quadrupole moment Q of +751 mb (Stone, IAEA, INDC(NDS)-0833, 2021).", "By Löwdin's projections in the DFT code, Ir's d orbitals hold 7.82 electrons, and dxy + dx²−y² − (dxz + dyz)/2 − dz² is +0.08, with z along the axis of Vzz. These counts move charge from anions to cations, so they compare only between sites with like neighbours, and to about 0.03 electron. A positive imbalance makes Vzz more positive, but uneven p orbitals, which aren't counted, often outweigh it.", "The isomer shift is against Ir metal, from the density at the nucleus by a straight line that is fitted to the measured shifts of 7 sites. So few sites make the known error itself unsure, and five of them are complex ions, which we calculated in salts of our own choice."]}, "run_times": {"this_property": ["r²SCAN single point with electric field gradients (6 atoms, 5,040 k-points): 2.4 min on 4 vCPUs (Intel Xeon).", "r²SCAN single point with electric field gradients on a coarser k-mesh as a check (6 atoms, 2,496 k-points): 50 s on 4 vCPUs (Intel Xeon).", "r²SCAN single point (6 atoms, 1,080 k-points): 90 s on 4 vCPUs (Intel Xeon).", "Together these used 19 vCPU-minutes."]}}